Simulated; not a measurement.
{"material": "CrP₂ on Ge(111)", "family": "metallic compounds on silicon and germanium", "design": {"semiconductor": "Ge", "face": "(111)", "contact": "CrP2"}, "name": "CrP₂ on Ge(111)", "semiconductor": "Ge", "semiconductor_face": "(111)", "contact": "CrP2", "contact_structure": "relaxed from COD 2107004", "contact_space_group": "C2/m", "spin": "none, so any magnetic order is left out", "terminating_element": null, "segregated_element": null, "method": "Periodic cells of alternating semiconductor and contact, each with two interfaces and its own orientation of the contact, which takes the strain. The learned potential PET-MAD chose each cell's endings and arrangement. Our DFT code then relaxed all but the semiconductor's middle in r²SCAN (PAW, 480 eV). A barrier joins r²SCAN's Fermi level to the bulk's HSE06 band edges through the electrostatic potential in that middle, with spin–orbit coupling in the valence edge. It and the interface energy are means of the cell's two interfaces. The interface energy is against the bulk semiconductor and the strained contact, whose strain energy is the learned potential's, at the chemical potentials given, which are in the middle of any range that is left free, and against the pure element for any added atoms. That with no reservoir has each cell at the potentials that favour it least, of those that the two crystals allow. A relaxation has settled once its forces are under 0.12 eV/Å and the next step promises under 0.03 eV, or once they are under 0.35 eV/Å and two steps have gained under 0.03 eV.", "check_against_measurements": {"summary": "This method failed its comparison with measurements on such contacts. Against published barriers of 12 compound contacts on Si and Ge, half of them sputtered nitrides and most with one reading, it was 0.30 eV off (root mean square). The difference between two contacts was 0.36 eV off, which is worse than the 0.26 eV of predicting none, and had the right sign in only 7 of 18 pairs that differ by 0.2 eV or more. Three of the nitrides, including the worst miss, had an amorphous layer at the interface, which the calculation lacks, but it fails without them too. SiGe and interface energies are unchecked. So these values are this method's, and aren't known to be a real contact's.", "properties": {}}, "known_limit": "In the comparison with measurements, six of the seven contacts on Ge whose electron barriers were calculated under 0.35 eV measure 0.49 to 0.60 eV. So a low calculated electron barrier on Ge, or a high one for holes, is probably not a real contact's.", "notes": ["every interface is clean and at 0 K; the search lets the outer 3 to 4 Å of each crystal mix, which for a reactive metal can take up most or all of the contact, as that may be only 11 Å thick", "the search is short and can miss the lowest arrangement, and the barriers have no image lowering or band bending", "the k-mesh is shifted to leave out the zone's centre, so states at a band's very edge aren't sampled; a negative barrier means that the Fermi level lies in the band, and its size is rough", "VASP supplied the band edges' small steps from the k-mesh to the true extrema, and the spin–orbit shift"], "caution": "Some of these results are doubtful; see the notes after them.", "electron_barrier_eV": 0.68, "hole_barrier_eV": -0.02, "hse06_band_gap_eV": 0.65, "interface_energy_J_per_m2": 1.33, "interface_energy_with_no_reservoir_J_per_m2": 1.35, "values_are": "means over the cells", "cells_without_a_result": 0, "barrier_standard_error_eV": 0.08, "barrier_standard_error_is": "from the 0.14 eV by which such a contact's cells usually scatter", "chemical_potentials_against_the_elements_eV": {"Ge": 0.0, "Cr": -0.66, "P": -0.33}, "cells": [{"contact_face": "(100)", "contact_strains_percent": [0.1, -1.5], "area_angstrom2": 83.7, "formula": "Cr32Ge94P66", "electron_barrier_eV": 0.67, "hole_barrier_eV": -0.01, "interface_energy_J_per_m2": 1.31, "k_mesh": [4, 2, 1], "largest_force_eV_per_angstrom": 0.112, "relaxation_settled": true, "thickest_mixed_layer_angstrom": 0.1, "contact_atoms": 98, "contact_atoms_over_3.6_angstrom_from_the_semiconductors": 74, "structure_from_the_learned_potential": {"lattice_angstrom": [[0.0, 6.951, 0.0], [-12.04, 0.0, 0.0], [2.005, 0.992, 40.782]], "species": ["P", "P", "P", "P", "P", "P", "Cr", "Cr", "P", "P", "Cr", "Cr", "Cr", "Cr", "Cr", "Cr", "P", "P", "P", "P", "P", "P", "P", "P", "Ge", "Ge", "Ge", "Ge", "P", "Ge", "Ge", "Ge", "Ge", "Ge", "Ge", "Ge", "Ge", "Ge", "Ge", "Ge", "Ge", "Ge", "Ge", "Ge", "Ge", "Ge", "Ge", "Ge", "Ge", "Ge", "Ge", "Ge", "Ge", "Ge", "Ge", "Ge", "Ge", "Ge", "Ge", "Ge", "Ge", "Ge", "Ge", "Ge", "Ge", "Ge", "Ge", "Ge", "Ge", "Ge", "Ge", "Ge", "Ge", "Ge", "Ge", "Ge", "Ge", "Ge", "Ge", "Ge", "Ge", "Ge", "Ge", "Ge", "Ge", "Ge", "Ge", "Ge", "Ge", "Ge", "Ge", "Ge", "Ge", "Ge", "Ge", "Ge", "Ge", "Ge", "Ge", "Ge", "Ge", "Ge", "Ge", "Ge", "Ge", "Ge", "Ge", "Ge", "Ge", "Ge", "Ge", "Ge", "Ge", "Ge", "Ge", "P", "Ge", "Ge", "Ge", "Ge", "P", "P", "P", "P", "P", "P", "P", "P", "Cr", "Cr", "Cr", "Cr", "Cr", "Cr", "P", "P", "Cr", "Cr", "P", "P", "P", "P", "P", "P", "P", "P", "P", "P", "P", "P", "P", "P", "Cr", "Cr", "Cr", "Cr", "Cr", "Cr", "Cr", "Cr", "P", "P", "P", "P", "P", "P", "P", "P", "P", "P", "P", "P", "P", "P", "P", "P", "Cr", "Cr", "Cr", "Cr", "Cr", "Cr", "Cr", "Cr", "P", "P", "P", "P", "P", "P", "P", "P"], "cartesian_positions_angstrom": [[-6.016, 0.815, -16.107], [-2.998, 0.795, -16.1], [-9.033, 0.795, -16.1], [-12.035, 0.774, -16.075], [-7.515, 3.574, -15.761], [-4.514, 3.575, -15.76], [-10.544, 5.895, -15.774], [-1.488, 5.896, -15.773], [-10.534, 3.552, -15.723], [-1.496, 3.553, -15.724], [-7.53, 5.905, -15.702], [-4.502, 5.906, -15.702], [-8.991, 2.458, -14.46], [-3.042, 2.458, -14.459], [-6.016, 2.488, -14.455], [-12.037, 2.413, -14.388], [-12.036, 4.82, -14.278], [-9.093, 4.867, -14.184], [-2.937, 4.869, -14.182], [-4.549, 0.757, -14.165], [-7.484, 0.756, -14.164], [-6.015, 4.914, -14.164], [-10.475, 0.715, -14.084], [-1.558, 0.716, -14.087], [-3.899, 2.383, -12.06], [-8.125, 2.385, -12.062], [-9.968, 5.868, -12.042], [-2.064, 5.862, -12.035], [-12.035, 2.444, -11.953], [-6.018, 5.749, -11.88], [-12.037, 0.134, -11.17], [-6.012, 3.42, -11.145], [-8.005, 0.067, -11.11], [-4.027, 0.065, -11.111], [-1.918, 3.547, -11.04], [-10.11, 3.549, -11.045], [-12.036, 0.031, -8.671], [-6.015, 3.429, -8.661], [-8.02, 6.947, -8.641], [-4.012, 6.946, -8.642], [-1.975, 3.481, -8.591], [-10.055, 3.481, -8.594], [-8.016, 4.62, -7.806], [-4.016, 4.621, -7.806], [-10.028, 1.157, -7.788], [-2.004, 1.156, -7.787], [-6.016, 1.136, -7.78], [-12.035, 4.674, -7.776], [-6.02, 1.158, -5.325], [-8.027, 4.634, -5.325], [-2.007, 1.158, -5.325], [-4.013, 4.634, -5.325], [-10.033, 1.158, -5.325], [0.0, 4.634, -5.325], [-4.013, 2.317, -4.506], [-6.02, 5.793, -4.506], [0.0, 2.317, -4.506], [-2.007, 5.793, -4.506], [-8.027, 2.317, -4.506], [-10.033, 5.793, -4.506], [-4.013, 2.317, -2.048], [-6.02, 5.793, -2.048], [0.0, 2.317, -2.048], [-2.007, 5.793, -2.048], [-8.027, 2.317, -2.048], [-10.033, 5.793, -2.048], [-2.007, 3.476, -1.229], [-4.013, 6.951, -1.229], [-10.033, 3.476, -1.229], [0.0, 6.951, -1.229], [-6.02, 3.476, -1.229], [-8.027, 6.951, -1.229], [-2.007, 3.476, 1.229], [-4.013, 6.951, 1.229], [-10.033, 3.476, 1.229], [0.0, 6.951, 1.229], [-6.02, 3.476, 1.229], [-8.027, 6.951, 1.229], [0.0, 4.634, 2.048], [-2.007, 1.158, 2.048], [-8.027, 4.634, 2.048], [-10.033, 1.158, 2.048], [-4.013, 4.634, 2.048], [-6.02, 1.158, 2.048], [0.0, 4.634, 4.506], [-2.007, 1.158, 4.506], [-8.027, 4.634, 4.506], [-10.033, 1.158, 4.506], [-4.013, 4.634, 4.506], [-6.02, 1.158, 4.506], [-10.033, 5.793, 5.325], [0.0, 2.317, 5.325], [-6.02, 5.793, 5.325], [-8.027, 2.317, 5.325], [-2.007, 5.793, 5.325], [-4.013, 2.317, 5.325], [-4.017, 2.34, 7.779], [-10.037, 5.753, 7.775], [-12.045, 2.321, 7.787], [-8.028, 2.32, 7.788], [-2.018, 5.807, 7.806], [-6.016, 5.807, 7.806], [-12.017, 6.947, 8.591], [-8.058, 6.944, 8.59], [-6.02, 3.481, 8.64], [-2.014, 3.481, 8.641], [-4.017, 0.048, 8.663], [-10.037, 3.444, 8.668], [-11.963, 6.878, 11.041], [-8.114, 6.875, 11.04], [-6.012, 3.41, 11.109], [-2.032, 3.411, 11.11], [-4.02, 0.056, 11.148], [-10.042, 3.345, 11.166], [-4.022, 4.677, 11.885], [-10.037, 1.034, 11.951], [-0.072, 4.562, 12.037], [-7.974, 4.558, 12.043], [-6.139, 1.092, 12.056], [-1.903, 1.094, 12.058], [-8.47, 2.773, 14.088], [-11.592, 2.77, 14.09], [-4.01, 5.524, 14.165], [-5.479, 2.729, 14.173], [-2.542, 2.73, 14.172], [-7.083, 5.567, 14.184], [-0.932, 5.568, 14.185], [-10.026, 5.616, 14.282], [-10.03, 1.07, 14.386], [-4.009, 0.996, 14.456], [-1.036, 1.025, 14.459], [-6.984, 1.027, 14.46], [-2.496, 4.53, 15.701], [-5.523, 4.53, 15.703], [-8.526, 6.886, 15.724], [-11.532, 6.884, 15.723], [-11.522, 4.543, 15.772], [-8.536, 4.544, 15.774], [-5.51, 6.862, 15.76], [-2.509, 6.862, 15.761], [-10.026, 2.714, 16.077], [-0.989, 2.691, 16.102], [-7.022, 2.692, 16.103], [-4.006, 2.67, 16.109], [-0.998, 4.825, 17.56], [-4.01, 4.815, 17.551], [-7.023, 4.826, 17.561], [-10.03, 4.824, 17.587], [-2.501, 0.609, 17.85], [-5.514, 0.609, 17.85], [-8.535, 0.616, 17.843], [-11.52, 0.616, 17.842], [-2.506, 2.952, 17.986], [-5.514, 2.952, 17.986], [-8.527, 2.949, 17.982], [-11.533, 2.949, 17.982], [-0.997, 6.509, 19.257], [-4.01, 6.506, 19.259], [-7.022, 6.509, 19.258], [-10.03, 6.511, 19.269], [-0.996, 1.886, 19.358], [-4.01, 1.883, 19.36], [-7.023, 1.886, 19.358], [-10.03, 1.886, 19.357], [-2.502, 4.652, 19.652], [-5.512, 4.652, 19.652], [-8.52, 4.65, 19.654], [-11.534, 4.65, 19.654], [-2.506, 6.778, 21.131], [-5.516, 6.778, 21.131], [-8.524, 6.781, 21.13], [-11.537, 6.781, 21.129], [-4.008, 2.593, 21.421], [-7.021, 2.591, 21.423], [-10.028, 2.592, 21.424], [-0.996, 2.591, 21.423], [-4.01, 4.921, 21.521], [-7.023, 4.918, 21.523], [-10.03, 4.917, 21.511], [-0.998, 4.919, 21.523], [-2.508, 1.524, 22.794], [-5.514, 1.524, 22.794], [-8.527, 1.528, 22.798], [-11.534, 1.528, 22.798], [-2.504, 3.867, 22.933], [-5.517, 3.867, 22.932], [-8.538, 3.861, 22.939], [-11.523, 3.861, 22.939], [-4.008, 6.615, 23.232], [-7.021, 6.604, 23.223], [-10.028, 6.608, 23.196], [-0.994, 6.605, 23.223]]}, "structure_relaxed_in_r2scan": {"lattice_angstrom": [[0.0, 6.951, 0.0], [-12.04, 0.0, 0.0], [2.008, 1.057, 40.8]], "species": ["P", "P", "P", "P", "P", "P", "Cr", "Cr", "P", "P", "Cr", "Cr", "Cr", "Cr", "Cr", "Cr", "P", "P", "P", "P", "P", "P", "P", "P", "Ge", "Ge", "Ge", "Ge", "P", "Ge", "Ge", "Ge", "Ge", "Ge", "Ge", "Ge", "Ge", "Ge", "Ge", "Ge", "Ge", "Ge", "Ge", "Ge", "Ge", "Ge", "Ge", "Ge", "Ge", "Ge", "Ge", "Ge", "Ge", "Ge", "Ge", "Ge", "Ge", "Ge", "Ge", "Ge", "Ge", "Ge", "Ge", "Ge", "Ge", "Ge", "Ge", "Ge", "Ge", "Ge", "Ge", "Ge", "Ge", "Ge", "Ge", "Ge", "Ge", "Ge", "Ge", "Ge", "Ge", "Ge", "Ge", "Ge", "Ge", "Ge", "Ge", "Ge", "Ge", "Ge", "Ge", "Ge", "Ge", "Ge", "Ge", "Ge", "Ge", "Ge", "Ge", "Ge", "Ge", "Ge", "Ge", "Ge", "Ge", "Ge", "Ge", "Ge", "Ge", "Ge", "Ge", "Ge", "Ge", "Ge", "Ge", "P", "Ge", "Ge", "Ge", "Ge", "P", "P", "P", "P", "P", "P", "P", "P", "Cr", "Cr", "Cr", "Cr", "Cr", "Cr", "P", "P", "Cr", "Cr", "P", "P", "P", "P", "P", "P", "P", "P", "P", "P", "P", "P", "P", "P", "Cr", "Cr", "Cr", "Cr", "Cr", "Cr", "Cr", "Cr", "P", "P", "P", "P", "P", "P", "P", "P", "P", "P", "P", "P", "P", "P", "P", "P", "Cr", "Cr", "Cr", "Cr", "Cr", "Cr", "Cr", "Cr", "P", "P", "P", "P", "P", "P", "P", "P"], "cartesian_positions_angstrom": [[-6.016, 0.781, -16.104], [-3.032, 0.774, -16.093], [-8.999, 0.774, -16.093], [-12.036, 0.765, -16.08], [-7.523, 3.542, -15.767], [-4.509, 3.543, -15.767], [-10.534, 5.882, -15.785], [-1.497, 5.882, -15.784], [-10.553, 3.547, -15.704], [-1.479, 3.548, -15.704], [-7.526, 5.861, -15.722], [-4.506, 5.862, -15.722], [-9.007, 2.434, -14.438], [-3.025, 2.435, -14.437], [-6.016, 2.46, -14.446], [-12.035, 2.396, -14.381], [-12.035, 4.861, -14.218], [-9.095, 4.852, -14.185], [-2.936, 4.853, -14.184], [-4.556, 0.714, -14.156], [-7.476, 0.714, -14.155], [-6.016, 4.878, -14.141], [-10.48, 0.68, -14.133], [-1.552, 0.681, -14.134], [-3.904, 2.4, -12.04], [-8.127, 2.4, -12.04], [-9.98, 5.882, -12.062], [-2.054, 5.881, -12.06], [-12.036, 2.452, -11.92], [-6.017, 5.754, -11.876], [-12.036, 0.148, -11.113], [-6.016, 3.424, -11.098], [-8.01, 0.06, -11.099], [-4.024, 0.06, -11.099], [-1.908, 3.571, -11.016], [-10.125, 3.571, -11.016], [-12.038, 0.049, -8.623], [-6.018, 3.434, -8.625], [-8.017, 6.963, -8.627], [-4.019, 6.963, -8.627], [-1.98, 3.496, -8.57], [-10.056, 3.496, -8.571], [-8.016, 4.633, -7.804], [-4.021, 4.633, -7.804], [-10.02, 1.166, -7.781], [-2.017, 1.166, -7.781], [-6.019, 1.14, -7.768], [-12.038, 4.682, -7.771], [-6.02, 1.158, -5.325], [-8.027, 4.634, -5.325], [-2.007, 1.158, -5.325], [-4.013, 4.634, -5.325], [-10.033, 1.158, -5.325], [0.0, 4.634, -5.325], [-4.013, 2.317, -4.506], [-6.02, 5.793, -4.506], [0.0, 2.317, -4.506], [-2.007, 5.793, -4.506], [-8.027, 2.317, -4.506], [-10.033, 5.793, -4.506], [-4.013, 2.317, -2.048], [-6.02, 5.793, -2.048], [0.0, 2.317, -2.048], [-2.007, 5.793, -2.048], [-8.027, 2.317, -2.048], [-10.033, 5.793, -2.048], [-2.007, 3.476, -1.229], [-4.013, 6.951, -1.229], [-10.033, 3.476, -1.229], [0.0, 6.951, -1.229], [-6.02, 3.476, -1.229], [-8.027, 6.951, -1.229], [-2.007, 3.476, 1.229], [-4.013, 6.951, 1.229], [-10.033, 3.476, 1.229], [0.0, 6.951, 1.229], [-6.02, 3.476, 1.229], [-8.027, 6.951, 1.229], [0.0, 4.634, 2.048], [-2.007, 1.158, 2.048], [-8.027, 4.634, 2.048], [-10.033, 1.158, 2.048], [-4.013, 4.634, 2.048], [-6.02, 1.158, 2.048], [0.0, 4.634, 4.506], [-2.007, 1.158, 4.506], [-8.027, 4.634, 4.506], [-10.033, 1.158, 4.506], [-4.013, 4.634, 4.506], [-6.02, 1.158, 4.506], [-10.033, 5.793, 5.325], [0.0, 2.317, 5.325], [-6.02, 5.793, 5.325], [-8.027, 2.317, 5.325], [-2.007, 5.793, 5.325], [-4.013, 2.317, 5.325], [-4.014, 2.333, 7.767], [-10.035, 5.742, 7.772], [-12.052, 2.307, 7.781], [-8.017, 2.307, 7.782], [-2.017, 5.792, 7.804], [-6.012, 5.791, 7.804], [-12.017, 6.928, 8.57], [-8.052, 6.928, 8.57], [-6.013, 3.461, 8.627], [-2.016, 3.461, 8.628], [-4.014, 0.038, 8.626], [-10.035, 3.423, 8.626], [-11.945, 6.849, 11.016], [-8.122, 6.847, 11.014], [-6.008, 3.407, 11.099], [-2.022, 3.407, 11.1], [-4.016, 0.044, 11.098], [-10.034, 3.319, 11.118], [-4.016, 4.665, 11.876], [-10.033, 1.013, 11.92], [-0.052, 4.539, 12.058], [-7.978, 4.538, 12.062], [-6.127, 1.067, 12.039], [-1.904, 1.067, 12.04], [-8.472, 2.778, 14.134], [-11.584, 2.777, 14.136], [-4.009, 5.534, 14.142], [-5.468, 2.746, 14.155], [-2.547, 2.744, 14.158], [-7.088, 5.559, 14.185], [-0.928, 5.558, 14.183], [-10.026, 5.55, 14.218], [-10.028, 1.062, 14.381], [-4.008, 0.999, 14.445], [-1.017, 1.024, 14.436], [-6.999, 1.025, 14.437], [-2.498, 4.548, 15.72], [-5.518, 4.548, 15.722], [-8.545, 6.863, 15.704], [-11.511, 6.862, 15.704], [-11.53, 4.528, 15.783], [-8.526, 4.528, 15.785], [-5.515, 6.868, 15.766], [-2.501, 6.867, 15.766], [-10.028, 2.693, 16.079], [-1.024, 2.685, 16.094], [-6.991, 2.685, 16.093], [-4.008, 2.676, 16.104], [-1.018, 4.85, 17.557], [-4.008, 4.843, 17.544], [-6.998, 4.85, 17.558], [-10.028, 4.837, 17.594], [-2.501, 0.64, 17.849], [-5.515, 0.64, 17.849], [-8.531, 0.631, 17.844], [-11.524, 0.631, 17.844], [-2.505, 2.969, 17.982], [-5.511, 2.969, 17.982], [-8.524, 2.974, 17.991], [-11.532, 2.974, 17.99], [-1.001, 6.528, 19.27], [-4.008, 6.53, 19.269], [-7.015, 6.528, 19.27], [-10.028, 6.525, 19.283], [-0.997, 1.897, 19.364], [-4.008, 1.893, 19.368], [-7.019, 1.897, 19.364], [-10.028, 1.896, 19.361], [-2.509, 4.652, 19.69], [-5.507, 4.652, 19.69], [-8.516, 4.646, 19.696], [-11.54, 4.646, 19.696], [-2.509, 6.812, 21.109], [-5.507, 6.813, 21.109], [-8.516, 6.819, 21.103], [-11.54, 6.819, 21.103], [-4.008, 2.621, 21.431], [-7.019, 2.616, 21.435], [-10.028, 2.618, 21.438], [-0.997, 2.617, 21.435], [-4.008, 4.934, 21.529], [-7.015, 4.937, 21.529], [-10.028, 4.939, 21.516], [-1.001, 4.937, 21.529], [-2.505, 1.545, 22.817], [-5.511, 1.545, 22.816], [-8.524, 1.539, 22.808], [-11.532, 1.54, 22.809], [-2.502, 3.874, 22.95], [-5.514, 3.874, 22.95], [-8.531, 3.882, 22.956], [-11.525, 3.882, 22.956], [-4.008, 6.622, 23.254], [-6.998, 6.615, 23.24], [-10.028, 6.628, 23.205], [-1.018, 6.615, 23.241]]}}, {"contact_face": "(100)", "contact_strains_percent": [0.1, -1.5], "area_angstrom2": 83.7, "formula": "Cr32Ge96P64", "electron_barrier_eV": 0.76, "hole_barrier_eV": -0.11, "interface_energy_J_per_m2": 1.34, "k_mesh": [4, 2, 1], "largest_force_eV_per_angstrom": 0.099, "relaxation_settled": true, "thickest_mixed_layer_angstrom": 0.0, "contact_atoms": 96, "contact_atoms_over_3.6_angstrom_from_the_semiconductors": 72, "structure_from_the_learned_potential": {"lattice_angstrom": [[0.0, 6.951, 0.0], [-12.04, 0.0, 0.0], [1.979, 2.737, 40.846]], "species": ["P", "P", "P", "P", "P", "P", "P", "P", "Cr", "Cr", "Cr", "Cr", "Cr", "Cr", "Cr", "Cr", "P", "P", "P", "P", "P", "P", "P", "P", "Ge", "Ge", "Ge", "Ge", "Ge", "Ge", "Ge", "Ge", "Ge", "Ge", "Ge", "Ge", "Ge", "Ge", "Ge", "Ge", "Ge", "Ge", "Ge", "Ge", "Ge", "Ge", "Ge", "Ge", "Ge", "Ge", "Ge", "Ge", "Ge", "Ge", "Ge", "Ge", "Ge", "Ge", "Ge", "Ge", "Ge", "Ge", "Ge", "Ge", "Ge", "Ge", "Ge", "Ge", "Ge", "Ge", "Ge", "Ge", "Ge", "Ge", "Ge", "Ge", "Ge", "Ge", "Ge", "Ge", "Ge", "Ge", "Ge", "Ge", "Ge", "Ge", "Ge", "Ge", "Ge", "Ge", "Ge", "Ge", "Ge", "Ge", "Ge", "Ge", "Ge", "Ge", "Ge", "Ge", "Ge", "Ge", "Ge", "Ge", "Ge", "Ge", "Ge", "Ge", "Ge", "Ge", "Ge", "Ge", "Ge", "Ge", "Ge", "Ge", "Ge", "Ge", "Ge", "Ge", "P", "P", "P", "P", "P", "P", "P", "P", "Cr", "Cr", "Cr", "Cr", "Cr", "Cr", "Cr", "Cr", "P", "P", "P", "P", "P", "P", "P", "P", "P", "P", "P", "P", "P", "P", "P", "P", "Cr", "Cr", "Cr", "Cr", "Cr", "Cr", "Cr", "Cr", "P", "P", "P", "P", "P", "P", "P", "P", "P", "P", "P", "P", "P", "P", "P", "P", "Cr", "Cr", "Cr", "Cr", "Cr", "Cr", "Cr", "Cr", "P", "P", "P", "P", "P", "P", "P", "P"], "cartesian_positions_angstrom": [[-9.527, 0.836, -16.125], [-6.504, 0.834, -16.125], [-0.5, 0.81, -16.107], [-3.492, 0.81, -16.106], [-1.998, 4.986, -15.789], [-11.05, 5.004, -15.774], [-8.017, 5.038, -15.776], [-4.985, 5.004, -15.772], [-8.019, 2.681, -15.784], [-11.027, 2.668, -15.779], [-5.01, 2.667, -15.779], [-1.999, 2.656, -15.724], [-6.492, 6.132, -14.481], [-9.545, 6.132, -14.482], [-0.533, 6.06, -14.462], [-3.464, 6.06, -14.461], [-9.52, 3.767, -14.356], [-6.518, 3.767, -14.355], [-2.0, 0.863, -14.156], [-0.454, 3.642, -14.185], [-3.546, 3.641, -14.181], [-4.974, 0.87, -14.152], [-11.066, 0.871, -14.15], [-8.019, 0.953, -14.028], [-2.003, 5.777, -12.135], [-9.946, 5.875, -12.007], [-6.096, 5.873, -12.005], [-0.043, 2.454, -12.003], [-3.963, 2.456, -11.998], [-8.024, 2.128, -11.847], [-4.0, 0.038, -11.206], [-6.04, 3.517, -11.212], [-10.007, 3.518, -11.214], [-12.046, 0.037, -11.21], [-2.001, 3.569, -11.002], [-8.021, 6.871, -10.843], [-6.016, 3.465, -8.701], [-10.028, 3.464, -8.702], [-3.989, 6.957, -8.691], [-0.014, 6.956, -8.693], [-2.002, 3.497, -8.567], [-8.022, 6.935, -8.459], [-4.032, 4.65, -7.798], [-12.013, 4.65, -7.798], [-2.001, 1.154, -7.792], [-5.98, 1.167, -7.787], [-10.065, 1.166, -7.788], [-8.023, 4.585, -7.778], [-6.02, 1.158, -5.325], [-8.027, 4.634, -5.325], [-2.007, 1.158, -5.325], [-4.013, 4.634, -5.325], [-10.033, 1.158, -5.325], [0.0, 4.634, -5.325], [-4.013, 2.317, -4.506], [-6.02, 5.793, -4.506], [0.0, 2.317, -4.506], [-2.007, 5.793, -4.506], [-8.027, 2.317, -4.506], [-10.033, 5.793, -4.506], [-4.013, 2.317, -2.048], [-6.02, 5.793, -2.048], [0.0, 2.317, -2.048], [-2.007, 5.793, -2.048], [-8.027, 2.317, -2.048], [-10.033, 5.793, -2.048], [-2.007, 3.476, -1.229], [-4.013, 6.951, -1.229], [-10.033, 3.476, -1.229], [0.0, 6.951, -1.229], [-6.02, 3.476, -1.229], [-8.027, 6.951, -1.229], [-2.007, 3.476, 1.229], [-4.013, 6.951, 1.229], [-10.033, 3.476, 1.229], [0.0, 6.951, 1.229], [-6.02, 3.476, 1.229], [-8.027, 6.951, 1.229], [0.0, 4.634, 2.048], [-2.007, 1.158, 2.048], [-8.027, 4.634, 2.048], [-10.033, 1.158, 2.048], [-4.013, 4.634, 2.048], [-6.02, 1.158, 2.048], [0.0, 4.634, 4.506], [-2.007, 1.158, 4.506], [-8.027, 4.634, 4.506], [-10.033, 1.158, 4.506], [-4.013, 4.634, 4.506], [-6.02, 1.158, 4.506], [-10.033, 5.793, 5.325], [0.0, 2.317, 5.325], [-6.02, 5.793, 5.325], [-8.027, 2.317, 5.325], [-2.007, 5.793, 5.325], [-4.013, 2.317, 5.325], [-6.025, 5.842, 7.779], [-8.066, 2.307, 7.786], [-3.984, 2.308, 7.788], [-12.046, 2.32, 7.792], [-10.014, 5.779, 7.798], [-2.035, 5.777, 7.798], [-6.026, 3.491, 8.461], [-12.046, 6.929, 8.567], [-10.058, 3.47, 8.685], [-1.993, 3.47, 8.69], [-4.02, 0.009, 8.704], [-8.031, 0.01, 8.704], [-6.028, 3.558, 10.846], [-12.049, 6.861, 11.003], [-10.051, 3.438, 11.195], [-2.006, 3.438, 11.203], [-4.046, 6.911, 11.217], [-8.016, 6.911, 11.216], [-6.031, 1.349, 11.849], [-1.97, 1.021, 12.003], [-7.96, 4.552, 12.005], [-10.091, 1.026, 12.004], [-4.099, 4.553, 12.005], [-12.047, 4.648, 12.124], [-6.034, 2.516, 14.025], [-9.082, 2.599, 14.155], [-2.989, 2.598, 14.156], [-0.014, 2.609, 14.163], [-1.559, 6.782, 14.185], [-10.506, 6.78, 14.187], [-4.533, 6.651, 14.358], [-7.536, 6.651, 14.359], [-1.481, 4.359, 14.462], [-10.587, 4.359, 14.463], [-7.559, 4.286, 14.478], [-4.508, 4.287, 14.479], [-0.014, 0.814, 15.722], [-6.035, 0.788, 15.782], [-3.027, 0.801, 15.778], [-9.042, 0.802, 15.78], [-6.033, 5.38, 15.776], [-3.0, 5.411, 15.775], [-9.067, 5.413, 15.774], [-0.014, 5.434, 15.788], [-1.51, 2.663, 16.113], [-10.556, 2.664, 16.115], [-4.521, 2.636, 16.128], [-7.543, 2.637, 16.129], [-1.516, 0.527, 17.587], [-10.551, 0.527, 17.588], [-7.541, 0.521, 17.611], [-4.527, 0.521, 17.61], [-0.016, 4.735, 17.88], [-9.042, 4.727, 17.88], [-6.035, 4.72, 17.888], [-3.028, 4.726, 17.88], [-0.016, 2.393, 18.009], [-9.048, 2.392, 18.012], [-6.036, 2.387, 18.019], [-3.024, 2.392, 18.012], [-1.521, 5.787, 19.289], [-10.553, 5.787, 19.289], [-7.543, 5.782, 19.295], [-4.53, 5.782, 19.295], [-1.519, 3.458, 19.39], [-10.552, 3.458, 19.39], [-7.543, 3.454, 19.392], [-4.528, 3.454, 19.392], [-0.016, 0.693, 19.685], [-9.048, 0.693, 19.685], [-6.035, 0.693, 19.688], [-3.022, 0.693, 19.685], [-0.016, 5.515, 21.162], [-9.048, 5.516, 21.163], [-6.035, 5.516, 21.161], [-3.022, 5.516, 21.164], [-10.553, 2.749, 21.457], [-7.545, 2.752, 21.455], [-4.529, 2.752, 21.455], [-1.521, 2.748, 21.458], [-10.554, 0.42, 21.554], [-7.544, 0.425, 21.549], [-4.531, 0.425, 21.549], [-1.522, 0.42, 21.554], [-0.019, 3.814, 22.834], [-9.051, 3.815, 22.83], [-6.039, 3.82, 22.824], [-3.026, 3.815, 22.831], [-0.017, 1.473, 22.966], [-9.045, 1.481, 22.967], [-6.038, 1.487, 22.959], [-3.03, 1.48, 22.968], [-10.555, 5.681, 23.261], [-7.545, 5.686, 23.238], [-4.53, 5.686, 23.238], [-1.52, 5.681, 23.262]]}, "structure_relaxed_in_r2scan": {"lattice_angstrom": [[0.0, 6.951, 0.0], [-12.04, 0.0, 0.0], [1.987, 2.569, 40.816]], "species": ["P", "P", "P", "P", "P", "P", "P", "P", "Cr", "Cr", "Cr", "Cr", "Cr", "Cr", "Cr", "Cr", "P", "P", "P", "P", "P", "P", "P", "P", "Ge", "Ge", "Ge", "Ge", "Ge", "Ge", "Ge", "Ge", "Ge", "Ge", "Ge", "Ge", "Ge", "Ge", "Ge", "Ge", "Ge", "Ge", "Ge", "Ge", "Ge", "Ge", "Ge", "Ge", "Ge", "Ge", "Ge", "Ge", "Ge", "Ge", "Ge", "Ge", "Ge", "Ge", "Ge", "Ge", "Ge", "Ge", "Ge", "Ge", "Ge", "Ge", "Ge", "Ge", "Ge", "Ge", "Ge", "Ge", "Ge", "Ge", "Ge", "Ge", "Ge", "Ge", "Ge", "Ge", "Ge", "Ge", "Ge", "Ge", "Ge", "Ge", "Ge", "Ge", "Ge", "Ge", "Ge", "Ge", "Ge", "Ge", "Ge", "Ge", "Ge", "Ge", "Ge", "Ge", "Ge", "Ge", "Ge", "Ge", "Ge", "Ge", "Ge", "Ge", "Ge", "Ge", "Ge", "Ge", "Ge", "Ge", "Ge", "Ge", "Ge", "Ge", "Ge", "Ge", "P", "P", "P", "P", "P", "P", "P", "P", "Cr", "Cr", "Cr", "Cr", "Cr", "Cr", "Cr", "Cr", "P", "P", "P", "P", "P", "P", "P", "P", "P", "P", "P", "P", "P", "P", "P", "P", "Cr", "Cr", "Cr", "Cr", "Cr", "Cr", "Cr", "Cr", "P", "P", "P", "P", "P", "P", "P", "P", "P", "P", "P", "P", "P", "P", "P", "P", "Cr", "Cr", "Cr", "Cr", "Cr", "Cr", "Cr", "Cr", "P", "P", "P", "P", "P", "P", "P", "P"], "cartesian_positions_angstrom": [[-9.554, 0.914, -16.105], [-6.489, 0.914, -16.105], [-0.542, 0.897, -16.044], [-3.461, 0.897, -16.045], [-2.002, 5.092, -15.752], [-11.072, 5.1, -15.734], [-8.022, 5.131, -15.776], [-4.971, 5.1, -15.734], [-8.022, 2.762, -15.809], [-11.033, 2.752, -15.766], [-5.01, 2.752, -15.766], [-2.002, 2.762, -15.694], [-6.515, 6.216, -14.459], [-9.529, 6.216, -14.459], [-0.531, 6.154, -14.389], [-3.472, 6.154, -14.389], [-9.528, 3.87, -14.415], [-6.515, 3.87, -14.416], [-2.001, 1.022, -14.05], [-0.449, 3.713, -14.126], [-3.554, 3.712, -14.126], [-4.976, 0.974, -14.132], [-11.067, 0.974, -14.131], [-8.022, 1.082, -13.992], [-2.004, 5.747, -12.163], [-9.94, 5.888, -11.983], [-6.107, 5.888, -11.983], [-0.067, 2.401, -11.996], [-3.94, 2.402, -11.996], [-8.024, 2.196, -11.829], [-4.014, 0.014, -11.161], [-6.0, 3.529, -11.169], [-10.047, 3.529, -11.169], [-12.033, 0.013, -11.161], [-2.003, 3.551, -10.986], [-8.024, 6.93, -10.831], [-6.014, 3.447, -8.669], [-10.036, 3.447, -8.669], [-3.991, 6.912, -8.657], [-0.019, 6.912, -8.657], [-2.005, 3.473, -8.554], [-8.025, 6.92, -8.447], [-4.028, 4.612, -7.784], [-12.022, 4.613, -7.784], [-2.005, 1.125, -7.797], [-5.984, 1.143, -7.789], [-10.066, 1.143, -7.789], [-8.025, 4.565, -7.778], [-6.02, 1.158, -5.325], [-8.027, 4.634, -5.325], [-2.007, 1.158, -5.325], [-4.013, 4.634, -5.325], [-10.033, 1.158, -5.325], [0.0, 4.634, -5.325], [-4.013, 2.317, -4.506], [-6.02, 5.793, -4.506], [0.0, 2.317, -4.506], [-2.007, 5.793, -4.506], [-8.027, 2.317, -4.506], [-10.033, 5.793, -4.506], [-4.013, 2.317, -2.048], [-6.02, 5.793, -2.048], [0.0, 2.317, -2.048], [-2.007, 5.793, -2.048], [-8.027, 2.317, -2.048], [-10.033, 5.793, -2.048], [-2.007, 3.476, -1.229], [-4.013, 6.951, -1.229], [-10.033, 3.476, -1.229], [0.0, 6.951, -1.229], [-6.02, 3.476, -1.229], [-8.027, 6.951, -1.229], [-2.007, 3.476, 1.229], [-4.013, 6.951, 1.229], [-10.033, 3.476, 1.229], [0.0, 6.951, 1.229], [-6.02, 3.476, 1.229], [-8.027, 6.951, 1.229], [0.0, 4.634, 2.048], [-2.007, 1.158, 2.048], [-8.027, 4.634, 2.048], [-10.033, 1.158, 2.048], [-4.013, 4.634, 2.048], [-6.02, 1.158, 2.048], [0.0, 4.634, 4.506], [-2.007, 1.158, 4.506], [-8.027, 4.634, 4.506], [-10.033, 1.158, 4.506], [-4.013, 4.634, 4.506], [-6.02, 1.158, 4.506], [-10.033, 5.793, 5.325], [0.0, 2.317, 5.325], [-6.02, 5.793, 5.325], [-8.027, 2.317, 5.325], [-2.007, 5.793, 5.325], [-4.013, 2.317, 5.325], [-6.024, 5.874, 7.78], [-8.064, 2.345, 7.79], [-3.983, 2.346, 7.79], [-12.044, 2.363, 7.798], [-10.02, 5.825, 7.785], [-2.027, 5.825, 7.785], [-6.024, 3.52, 8.451], [-12.044, 6.967, 8.553], [-10.057, 3.527, 8.662], [-1.99, 3.527, 8.662], [-4.014, 0.043, 8.671], [-8.034, 0.044, 8.672], [-6.027, 3.526, 10.836], [-12.048, 6.902, 10.985], [-10.036, 3.491, 11.169], [-2.019, 3.492, 11.17], [-4.003, 6.931, 11.173], [-8.051, 6.93, 11.174], [-6.028, 1.313, 11.844], [-1.939, 1.102, 11.998], [-7.942, 4.573, 11.99], [-10.117, 1.101, 11.998], [-4.114, 4.574, 11.991], [-12.048, 4.713, 12.171], [-6.033, 2.448, 14.004], [-9.08, 2.563, 14.148], [-2.988, 2.562, 14.146], [-0.014, 2.51, 14.062], [-1.565, 6.772, 14.136], [-10.501, 6.772, 14.136], [-4.528, 6.617, 14.427], [-7.54, 6.616, 14.429], [-1.484, 4.331, 14.402], [-10.584, 4.331, 14.402], [-7.539, 4.268, 14.469], [-4.528, 4.269, 14.469], [-0.014, 0.774, 15.706], [-6.034, 0.774, 15.824], [-3.022, 0.785, 15.777], [-9.045, 0.785, 15.778], [-6.033, 5.356, 15.788], [-2.984, 5.387, 15.745], [-9.084, 5.387, 15.745], [-0.014, 5.394, 15.764], [-1.473, 2.64, 16.057], [-10.595, 2.64, 16.057], [-4.501, 2.622, 16.116], [-7.566, 2.622, 16.116], [-1.503, 0.479, 17.565], [-10.566, 0.479, 17.565], [-7.558, 0.476, 17.614], [-4.51, 0.476, 17.614], [-0.014, 4.682, 17.851], [-9.047, 4.679, 17.861], [-6.034, 4.664, 17.902], [-3.021, 4.679, 17.861], [-0.014, 2.355, 17.978], [-9.047, 2.341, 17.999], [-6.034, 2.328, 18.01], [-3.022, 2.342, 17.999], [-1.512, 5.742, 19.287], [-10.557, 5.742, 19.287], [-7.548, 5.736, 19.299], [-4.521, 5.736, 19.299], [-1.513, 3.419, 19.38], [-10.556, 3.419, 19.38], [-7.55, 3.412, 19.384], [-4.519, 3.412, 19.384], [-0.015, 0.669, 19.708], [-9.058, 0.673, 19.718], [-6.034, 0.665, 19.716], [-3.011, 0.673, 19.718], [-0.015, 5.444, 21.121], [-9.058, 5.44, 21.112], [-6.035, 5.448, 21.114], [-3.011, 5.44, 21.112], [-10.556, 2.693, 21.45], [-7.55, 2.7, 21.446], [-4.519, 2.7, 21.446], [-1.513, 2.693, 21.449], [-10.557, 0.371, 21.543], [-7.548, 0.376, 21.532], [-4.521, 0.376, 21.532], [-1.512, 0.371, 21.543], [-0.015, 3.756, 22.852], [-9.048, 3.77, 22.831], [-6.035, 3.783, 22.821], [-3.022, 3.77, 22.831], [-0.015, 1.429, 22.979], [-9.048, 1.432, 22.969], [-6.035, 1.447, 22.928], [-3.021, 1.432, 22.969], [-10.566, 5.631, 23.264], [-7.558, 5.634, 23.217], [-4.511, 5.634, 23.217], [-1.503, 5.631, 23.264]]}}, {"contact_face": "(001)", "contact_strains_percent": [2.7, -1.3], "area_angstrom2": 111.6, "formula": "Cr36Ge128P72", "electron_barrier_eV": 0.6, "hole_barrier_eV": 0.05, "interface_energy_J_per_m2": 1.34, "k_mesh": [4, 2, 1], "largest_force_eV_per_angstrom": 0.066, "relaxation_settled": true, "thickest_mixed_layer_angstrom": 0.0, "contact_atoms": 108, "contact_atoms_over_3.6_angstrom_from_the_semiconductors": 72, "structure_from_the_learned_potential": {"lattice_angstrom": [[-8.027, 0.0, 0.0], [4.013, -13.902, 0.0], [-4.13, 0.78, 38.877]], "species": ["P", "P", "P", "P", "P", "P", "P", "P", "P", "P", "P", "P", "P", "P", "P", "P", "P", "P", "Cr", "Cr", "Cr", "Cr", "Cr", "Cr", "Cr", "Cr", "Cr", "P", "P", "P", "P", "P", "P", "P", "P", "P", "Ge", "Ge", "Ge", "Ge", "Ge", "Ge", "Ge", "Ge", "Ge", "Ge", "Ge", "Ge", "Ge", "Ge", "Ge", "Ge", "Ge", "Ge", "Ge", "Ge", "Ge", "Ge", "Ge", "Ge", "Ge", "Ge", "Ge", "Ge", "Ge", "Ge", "Ge", "Ge", "Ge", "Ge", "Ge", "Ge", "Ge", "Ge", "Ge", "Ge", "Ge", "Ge", "Ge", "Ge", "Ge", "Ge", "Ge", "Ge", "Ge", "Ge", "Ge", "Ge", "Ge", "Ge", "Ge", "Ge", "Ge", "Ge", "Ge", "Ge", "Ge", "Ge", "Ge", "Ge", "Ge", "Ge", "Ge", "Ge", "Ge", "Ge", "Ge", "Ge", "Ge", "Ge", "Ge", "Ge", "Ge", "Ge", "Ge", "Ge", "Ge", "Ge", "Ge", "Ge", "Ge", "Ge", "Ge", "Ge", "Ge", "Ge", "Ge", "Ge", "Ge", "Ge", "Ge", "Ge", "Ge", "Ge", "Ge", "Ge", "Ge", "Ge", "Ge", "Ge", "Ge", "Ge", "Ge", "Ge", "Ge", "Ge", "Ge", "Ge", "Ge", "Ge", "Ge", "Ge", "Ge", "Ge", "Ge", "Ge", "Ge", "Ge", "Ge", "Ge", "Ge", "Ge", "Ge", "Ge", "P", "P", "P", "P", "P", "P", "P", "P", "P", "Cr", "Cr", "Cr", "Cr", "Cr", "Cr", "Cr", "Cr", "Cr", "P", "P", "P", "P", "P", "P", "P", "P", "P", "P", "P", "P", "P", "P", "P", "P", "P", "P", "Cr", "Cr", "Cr", "Cr", "Cr", "Cr", "Cr", "Cr", "Cr", "P", "P", "P", "P", "P", "P", "P", "P", "P", "P", "P", "P", "P", "P", "P", "P", "P", "P", "Cr", "Cr", "Cr", "Cr", "Cr", "Cr", "Cr", "Cr", "Cr"], "cartesian_positions_angstrom": [[-0.189, -1.359, -16.6], [-0.19, -7.532, -16.6], [-0.192, -13.716, -16.582], [-4.199, -9.079, -16.587], [-4.209, -5.985, -16.586], [-4.204, -2.896, -16.58], [-0.202, -4.447, -16.591], [-4.212, -12.158, -16.573], [-0.189, -10.628, -16.562], [1.682, -5.987, -16.183], [-2.325, -1.372, -16.174], [-6.34, -2.906, -16.176], [1.694, -9.097, -16.167], [-2.321, -7.513, -16.171], [-2.321, -13.698, -16.164], [-2.323, -10.618, -16.147], [1.679, -12.175, -16.141], [-2.338, -4.444, -16.149], [1.027, -7.552, -14.637], [-7.018, -1.354, -14.632], [0.962, -4.452, -14.618], [-3.018, -5.992, -14.616], [1.047, -13.776, -14.602], [-2.973, -9.03, -14.601], [-3.041, -12.156, -14.592], [-2.996, -2.874, -14.598], [0.993, -10.623, -14.582], [3.354, -13.738, -14.178], [-4.699, -7.541, -14.136], [-0.64, -9.052, -14.119], [-0.628, -2.879, -14.129], [-4.709, -1.366, -14.074], [-0.662, -6.006, -14.093], [-4.692, -4.449, -14.058], [-4.645, -10.587, -14.053], [-0.657, -12.19, -14.011], [-2.153, -0.99, -12.219], [-2.102, -8.248, -12.1], [1.993, -7.998, -12.054], [0.145, -4.594, -12.078], [-3.726, -11.686, -12.016], [-5.969, -1.23, -11.945], [-3.915, -4.658, -11.874], [0.021, -11.561, -11.864], [2.174, -10.412, -11.36], [-1.907, -3.358, -11.298], [-0.102, -6.951, -11.196], [-0.031, -0.082, -11.159], [-3.99, -6.981, -11.051], [-5.928, -3.495, -11.004], [-0.018, -13.874, -10.99], [-1.934, -10.4, -10.957], [2.028, -10.415, -8.76], [-1.982, -3.452, -8.733], [-0.029, -6.96, -8.678], [-0.015, -0.011, -8.654], [-4.01, -6.946, -8.587], [-6.011, -3.48, -8.561], [-4.005, -0.0, -8.549], [-1.99, -10.429, -8.534], [-2.0, -5.762, -7.806], [2.021, -12.708, -7.801], [0.042, -9.267, -7.798], [-0.008, -2.313, -7.788], [-6.047, -5.814, -7.79], [-4.027, -9.274, -7.787], [-3.978, -2.331, -7.786], [-2.024, -12.764, -7.774], [0.0, -2.317, -5.325], [2.007, -12.744, -5.325], [0.0, -9.268, -5.325], [-4.013, -2.317, -5.325], [-2.007, -12.744, -5.325], [-4.013, -9.268, -5.325], [-6.02, -5.793, -5.325], [-2.007, -5.793, -5.325], [-6.02, -1.158, -4.506], [-4.013, -11.585, -4.506], [2.007, -8.11, -4.506], [-2.007, -1.158, -4.506], [0.0, -11.585, -4.506], [-2.007, -8.11, -4.506], [-4.013, -4.634, -4.506], [0.0, -4.634, -4.506], [-6.02, -1.158, -2.048], [-4.013, -11.585, -2.048], [2.007, -8.11, -2.048], [-2.007, -1.158, -2.048], [0.0, -11.585, -2.048], [-2.007, -8.11, -2.048], [-4.013, -4.634, -2.048], [0.0, -4.634, -2.048], [-4.013, 0.0, -1.229], [-2.007, -10.427, -1.229], [-4.013, -6.951, -1.229], [0.0, 0.0, -1.229], [2.007, -10.427, -1.229], [0.0, -6.951, -1.229], [-2.007, -3.476, -1.229], [-6.02, -3.476, -1.229], [-4.013, 0.0, 1.229], [-2.007, -10.427, 1.229], [-4.013, -6.951, 1.229], [0.0, 0.0, 1.229], [2.007, -10.427, 1.229], [0.0, -6.951, 1.229], [-2.007, -3.476, 1.229], [-6.02, -3.476, 1.229], [2.007, -12.744, 2.048], [0.0, -9.268, 2.048], [-2.007, -5.793, 2.048], [-2.007, -12.744, 2.048], [-4.013, -9.268, 2.048], [-6.02, -5.793, 2.048], [0.0, -2.317, 2.048], [-4.013, -2.317, 2.048], [2.007, -12.744, 4.506], [0.0, -9.268, 4.506], [-2.007, -5.793, 4.506], [-2.007, -12.744, 4.506], [-4.013, -9.268, 4.506], [-6.02, -5.793, 4.506], [0.0, -2.317, 4.506], [-4.013, -2.317, 4.506], [-4.013, -11.585, 5.325], [2.007, -8.11, 5.325], [0.0, -4.634, 5.325], [0.0, -11.585, 5.325], [-2.007, -8.11, 5.325], [-4.013, -4.634, 5.325], [-6.02, -1.158, 5.325], [-2.007, -1.158, 5.325], [0.016, -4.615, 7.774], [-2.041, -1.145, 7.786], [-3.986, -11.566, 7.789], [-6.012, -1.162, 7.788], [2.022, -8.105, 7.786], [-2.047, -8.111, 7.798], [-4.028, -4.671, 7.8], [-0.006, -11.616, 7.804], [-0.015, -6.95, 8.536], [-2.015, -3.477, 8.55], [-0.009, 0.003, 8.564], [2.004, -10.434, 8.585], [-6.006, -3.465, 8.651], [-1.976, -10.418, 8.673], [-4.037, -0.023, 8.731], [-4.034, -6.963, 8.759], [-0.067, -6.981, 10.959], [-1.993, -3.502, 10.992], [3.924, -13.88, 11.007], [1.985, -10.392, 11.049], [-5.996, -3.395, 11.154], [-1.91, -10.426, 11.189], [-4.111, -0.113, 11.292], [-4.177, -6.961, 11.354], [-2.023, -5.816, 11.863], [1.911, -12.716, 11.877], [-0.055, -2.244, 11.943], [-6.303, -5.693, 12.021], [-3.998, -9.375, 12.052], [-2.147, -12.78, 12.081], [0.091, -9.134, 12.095], [-3.875, -2.482, 12.215], [-1.344, -5.191, 14.008], [-5.381, -6.795, 14.058], [2.691, -12.932, 14.057], [-1.307, -2.116, 14.076], [-1.34, -11.372, 14.095], [-1.362, -8.329, 14.122], [-5.384, -0.6, 14.134], [2.696, -9.84, 14.136], [-5.356, -3.643, 14.178], [-2.995, -6.757, 14.585], [-3.016, -0.604, 14.603], [1.038, -5.225, 14.591], [0.974, -8.349, 14.605], [-3.046, -3.607, 14.606], [1.016, -11.387, 14.617], [-2.965, -12.929, 14.618], [-7.021, -2.124, 14.634], [-3.026, -9.83, 14.641], [0.343, -12.934, 16.152], [-3.676, -5.204, 16.145], [0.326, -6.76, 16.15], [0.325, -9.865, 16.174], [0.324, -3.681, 16.165], [-3.69, -8.282, 16.17], [-7.696, -0.57, 16.179], [-3.683, -2.105, 16.178], [-3.679, -11.393, 16.185], [-1.808, -6.751, 16.564], [-5.812, -5.221, 16.573], [-1.794, -12.932, 16.591], [2.211, -11.394, 16.585], [-1.805, -0.58, 16.581], [2.204, -8.301, 16.588], [-1.805, -3.663, 16.583], [-1.806, -9.848, 16.601], [-5.82, -2.119, 16.602], [-6.496, -0.573, 18.204], [-2.478, -2.119, 18.192], [-6.496, -3.675, 18.191], [-2.483, -5.212, 18.181], [1.527, -6.758, 18.188], [-2.48, -8.294, 18.192], [1.535, -9.85, 18.197], [-2.48, -11.393, 18.208], [1.532, -12.937, 18.191], [-4.211, -0.572, 18.861], [-0.196, -2.123, 18.858], [-4.211, -3.668, 18.85], [-0.2, -5.213, 18.851], [-4.214, -6.754, 18.853], [-0.196, -8.3, 18.856], [-4.208, -9.845, 18.864], [-0.194, -11.391, 18.863], [-4.212, -12.933, 18.862], [-5.928, -2.128, 20.015], [-1.914, -3.669, 20.015], [-5.932, -5.212, 20.014], [-1.918, -6.758, 20.013], [2.098, -8.302, 20.02], [-1.912, -9.848, 20.024], [2.1, -11.39, 20.026], [-1.916, -12.934, 20.027], [-1.916, -0.576, 20.019], [-3.644, -2.125, 20.673], [0.366, -3.663, 20.685], [-3.648, -5.208, 20.669], [0.363, -6.751, 20.68], [-3.648, -8.308, 20.685], [0.371, -9.843, 20.688], [-3.645, -11.389, 20.696], [0.368, -12.927, 20.685], [-7.664, -0.58, 20.684]]}, "structure_relaxed_in_r2scan": {"lattice_angstrom": [[-8.027, 0.0, 0.0], [4.013, -13.902, 0.0], [-4.087, 0.794, 38.964]], "species": ["P", "P", "P", "P", "P", "P", "P", "P", "P", "P", "P", "P", "P", "P", "P", "P", "P", "P", "Cr", "Cr", "Cr", "Cr", "Cr", "Cr", "Cr", "Cr", "Cr", "P", "P", "P", "P", "P", "P", "P", "P", "P", "Ge", "Ge", "Ge", "Ge", "Ge", "Ge", "Ge", "Ge", "Ge", "Ge", "Ge", "Ge", "Ge", "Ge", "Ge", "Ge", "Ge", "Ge", "Ge", "Ge", "Ge", "Ge", "Ge", "Ge", "Ge", "Ge", "Ge", "Ge", "Ge", "Ge", "Ge", "Ge", "Ge", "Ge", "Ge", "Ge", "Ge", "Ge", "Ge", "Ge", "Ge", "Ge", "Ge", "Ge", "Ge", "Ge", "Ge", "Ge", "Ge", "Ge", "Ge", "Ge", "Ge", "Ge", "Ge", "Ge", "Ge", "Ge", "Ge", "Ge", "Ge", "Ge", "Ge", "Ge", "Ge", "Ge", "Ge", "Ge", "Ge", "Ge", "Ge", "Ge", "Ge", "Ge", "Ge", "Ge", "Ge", "Ge", "Ge", "Ge", "Ge", "Ge", "Ge", "Ge", "Ge", "Ge", "Ge", "Ge", "Ge", "Ge", "Ge", "Ge", "Ge", "Ge", "Ge", "Ge", "Ge", "Ge", "Ge", "Ge", "Ge", "Ge", "Ge", "Ge", "Ge", "Ge", "Ge", "Ge", "Ge", "Ge", "Ge", "Ge", "Ge", "Ge", "Ge", "Ge", "Ge", "Ge", "Ge", "Ge", "Ge", "Ge", "Ge", "Ge", "Ge", "Ge", "Ge", "Ge", "P", "P", "P", "P", "P", "P", "P", "P", "P", "Cr", "Cr", "Cr", "Cr", "Cr", "Cr", "Cr", "Cr", "Cr", "P", "P", "P", "P", "P", "P", "P", "P", "P", "P", "P", "P", "P", "P", "P", "P", "P", "P", "Cr", "Cr", "Cr", "Cr", "Cr", "Cr", "Cr", "Cr", "Cr", "P", "P", "P", "P", "P", "P", "P", "P", "P", "P", "P", "P", "P", "P", "P", "P", "P", "P", "Cr", "Cr", "Cr", "Cr", "Cr", "Cr", "Cr", "Cr", "Cr"], "cartesian_positions_angstrom": [[-0.211, -1.379, -16.639], [-0.212, -7.539, -16.637], [-0.207, -13.728, -16.625], [-4.22, -9.096, -16.619], [-4.223, -6.004, -16.639], [-4.217, -2.918, -16.637], [-0.224, -4.456, -16.628], [-4.233, -12.18, -16.605], [-0.208, -10.636, -16.608], [1.645, -5.992, -16.232], [-2.368, -1.383, -16.232], [-6.375, -2.92, -16.235], [1.645, -9.099, -16.217], [-2.368, -7.537, -16.224], [-2.364, -13.716, -16.209], [-2.369, -10.639, -16.192], [1.63, -12.188, -16.204], [-2.384, -4.46, -16.23], [1.004, -7.557, -14.674], [-7.036, -1.374, -14.672], [0.949, -4.453, -14.659], [-3.035, -6.002, -14.663], [1.019, -13.787, -14.652], [-3.002, -9.045, -14.635], [-3.068, -12.173, -14.609], [-3.032, -2.906, -14.667], [0.965, -10.637, -14.628], [3.301, -13.782, -14.216], [-4.745, -7.563, -14.151], [-0.684, -9.045, -14.145], [-0.674, -2.898, -14.18], [-4.742, -1.388, -14.112], [-0.685, -5.995, -14.166], [-4.698, -4.468, -14.062], [-4.671, -10.61, -14.125], [-0.67, -12.195, -14.02], [-2.05, -0.961, -12.146], [-2.028, -8.204, -12.049], [2.065, -7.992, -12.011], [0.064, -4.614, -12.066], [-3.816, -11.633, -11.992], [-5.931, -1.211, -11.95], [-3.969, -4.617, -11.822], [-0.026, -11.548, -11.837], [2.121, -10.394, -11.236], [-1.929, -3.345, -11.234], [-0.038, -6.946, -11.136], [0.021, -0.032, -11.092], [-3.947, -6.945, -11.02], [-5.993, -3.48, -11.007], [0.023, -13.864, -10.989], [-1.985, -10.38, -10.96], [2.03, -10.414, -8.697], [-1.987, -3.463, -8.7], [-0.0, -6.967, -8.644], [0.024, -0.014, -8.614], [-3.979, -6.946, -8.57], [-6.032, -3.474, -8.563], [-3.988, -0.008, -8.551], [-2.003, -10.434, -8.537], [-1.977, -5.77, -7.794], [2.038, -12.72, -7.797], [0.026, -9.274, -7.793], [-0.017, -2.316, -7.775], [-6.022, -5.806, -7.79], [-4.017, -9.266, -7.774], [-3.988, -2.336, -7.788], [-1.998, -12.758, -7.767], [0.0, -2.317, -5.325], [2.007, -12.744, -5.325], [0.0, -9.268, -5.325], [-4.013, -2.317, -5.325], [-2.007, -12.744, -5.325], [-4.013, -9.268, -5.325], [-6.02, -5.793, -5.325], [-2.007, -5.793, -5.325], [-6.02, -1.158, -4.506], [-4.013, -11.585, -4.506], [2.007, -8.11, -4.506], [-2.007, -1.158, -4.506], [0.0, -11.585, -4.506], [-2.007, -8.11, -4.506], [-4.013, -4.634, -4.506], [0.0, -4.634, -4.506], [-6.02, -1.158, -2.048], [-4.013, -11.585, -2.048], [2.007, -8.11, -2.048], [-2.007, -1.158, -2.048], [0.0, -11.585, -2.048], [-2.007, -8.11, -2.048], [-4.013, -4.634, -2.048], [0.0, -4.634, -2.048], [-4.013, 0.0, -1.229], [-2.007, -10.427, -1.229], [-4.013, -6.951, -1.229], [0.0, 0.0, -1.229], [2.007, -10.427, -1.229], [0.0, -6.951, -1.229], [-2.007, -3.476, -1.229], [-6.02, -3.476, -1.229], [-4.013, 0.0, 1.229], [-2.007, -10.427, 1.229], [-4.013, -6.951, 1.229], [0.0, 0.0, 1.229], [2.007, -10.427, 1.229], [0.0, -6.951, 1.229], [-2.007, -3.476, 1.229], [-6.02, -3.476, 1.229], [2.007, -12.744, 2.048], [0.0, -9.268, 2.048], [-2.007, -5.793, 2.048], [-2.007, -12.744, 2.048], [-4.013, -9.268, 2.048], [-6.02, -5.793, 2.048], [0.0, -2.317, 2.048], [-4.013, -2.317, 2.048], [2.007, -12.744, 4.506], [0.0, -9.268, 4.506], [-2.007, -5.793, 4.506], [-2.007, -12.744, 4.506], [-4.013, -9.268, 4.506], [-6.02, -5.793, 4.506], [0.0, -2.317, 4.506], [-4.013, -2.317, 4.506], [-4.013, -11.585, 5.325], [2.007, -8.11, 5.325], [0.0, -4.634, 5.325], [0.0, -11.585, 5.325], [-2.007, -8.11, 5.325], [-4.013, -4.634, 5.325], [-6.02, -1.158, 5.325], [-2.007, -1.158, 5.325], [-0.01, -4.621, 7.766], [-2.033, -1.14, 7.785], [-4.012, -11.574, 7.788], [-6.005, -1.16, 7.772], [2.009, -8.113, 7.771], [-2.034, -8.105, 7.79], [-4.047, -4.659, 7.795], [-0.03, -11.609, 7.792], [-0.005, -6.946, 8.531], [-2.033, -3.469, 8.545], [0.011, -0.003, 8.559], [1.972, -10.432, 8.565], [-6.044, -3.462, 8.611], [-2.007, -10.412, 8.639], [-4.034, -0.014, 8.694], [-4.038, -6.965, 8.692], [-0.024, -7.0, 10.953], [-2.032, -3.516, 10.981], [3.981, -13.899, 11.002], [1.94, -10.433, 11.012], [-6.04, -3.442, 11.088], [-1.969, -10.433, 11.127], [-4.093, -0.132, 11.223], [-4.132, -6.986, 11.229], [-1.984, -5.833, 11.825], [1.957, -12.761, 11.812], [-0.092, -2.268, 11.941], [-6.221, -5.746, 11.982], [-4.072, -9.389, 12.004], [-2.072, -12.766, 12.054], [0.021, -9.176, 12.04], [-3.969, -2.513, 12.143], [-1.344, -5.192, 14.007], [-5.37, -6.778, 14.112], [2.685, -12.921, 14.05], [-1.284, -2.097, 14.1], [-1.33, -11.393, 14.15], [-1.331, -8.341, 14.132], [-5.355, -0.589, 14.167], [2.73, -9.824, 14.139], [-5.316, -3.607, 14.205], [-2.98, -6.751, 14.614], [-2.996, -0.582, 14.651], [1.054, -5.214, 14.595], [0.987, -8.343, 14.619], [-3.034, -3.601, 14.636], [1.021, -11.386, 14.646], [-2.964, -12.935, 14.644], [-7.019, -2.111, 14.657], [-3.02, -9.83, 14.658], [0.369, -12.928, 16.214], [-3.644, -5.2, 16.188], [0.355, -6.749, 16.177], [0.353, -9.852, 16.208], [0.349, -3.672, 16.194], [-3.66, -8.289, 16.201], [-7.679, -0.566, 16.219], [-3.66, -2.103, 16.216], [-3.66, -11.396, 16.216], [-1.806, -6.753, 16.591], [-5.807, -5.208, 16.589], [-1.79, -12.932, 16.612], [2.209, -11.384, 16.622], [-1.811, -0.568, 16.62], [2.206, -8.293, 16.603], [-1.807, -3.661, 16.609], [-1.802, -9.85, 16.62], [-5.816, -2.107, 16.623], [-6.484, -0.569, 18.244], [-2.466, -2.115, 18.242], [-6.484, -3.667, 18.227], [-2.47, -5.21, 18.23], [1.54, -6.748, 18.221], [-2.47, -8.294, 18.234], [1.542, -9.837, 18.241], [-2.47, -11.388, 18.246], [1.544, -12.927, 18.251], [-4.19, -0.569, 18.891], [-0.175, -2.122, 18.884], [-4.188, -3.668, 18.874], [-0.176, -5.218, 18.865], [-4.19, -6.752, 18.872], [-0.173, -8.298, 18.876], [-4.187, -9.836, 18.887], [-0.175, -11.382, 18.89], [-4.188, -12.926, 18.883], [-5.925, -2.123, 20.055], [-1.913, -3.669, 20.063], [-5.927, -5.213, 20.055], [-1.915, -6.759, 20.059], [2.098, -8.296, 20.07], [-1.911, -9.843, 20.074], [2.101, -11.377, 20.081], [-1.913, -12.927, 20.073], [-1.913, -0.57, 20.062], [-3.63, -2.123, 20.702], [0.381, -3.667, 20.695], [-3.631, -5.207, 20.7], [0.384, -6.758, 20.705], [-3.632, -8.301, 20.712], [0.385, -9.846, 20.725], [-3.632, -11.384, 20.716], [0.383, -12.927, 20.72], [-7.648, -0.577, 20.705]]}}], "notes_on_the_results": {"notes": ["at hole barriers under 0.02 eV the Fermi level is inside r²SCAN's own valence band, whose holes may hold the barrier up", "the search could add or remove atoms at the chemical potentials given, as if from a reservoir, and the interface energy includes what that gained; had the two crystals been their only source, with pure elements left over, the same cells would give 1.35 J/m², or less if those elements reacted in turn"]}, "run_times": ["structure search with the learned potential PET-MAD, 3 runs (192 to 236 atoms): 796 to 1,502 s each on 16 vCPUs (AMD EPYC, Intel Xeon).", "r²SCAN relaxation in our DFT code, 2 runs (192 atoms): 328 to 526 s each on 16 vCPUs (AMD EPYC).", "r²SCAN single point in our DFT code (192 atoms): 893 s on 16 vCPUs (AMD EPYC).", "r²SCAN single point in our DFT code (192 atoms): 245 s on 16 vCPUs (AMD EPYC).", "r²SCAN relaxation in our DFT code (236 atoms): 593 s on 60 vCPUs (AMD EPYC).", "r²SCAN single point in our DFT code (236 atoms): 195 s on 60 vCPUs (AMD EPYC)."]}